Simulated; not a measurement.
{"formula": "Nb5Au2", "space_group": "I4/mmm", "property": "plasma frequency and Fermi velocity", "method": {"name": "r²SCAN", "program": "The DFT code and BoltzTraP2 26.3.1", "known_error": "In our tests on 28 metals, its plasma frequencies missed the measured ones by 13% in the median and were mostly too high, most of all in the magnets Fe and FeSn, at 1.7 and 2.6 times the measured."}, "notes": ["BoltzTraP2 interpolated the bands from 1003 irreducible k-points. The sums over the Fermi surface are at 300 K, without spin–orbit coupling. The plasma frequency is Drude's, unscreened. All electrons are taken to have one mean free path λ, which isn't calculated. Correlations that make electrons heavier are left out."], "values": {"plasma_frequency_eV": 4.99, "rms_fermi_velocity_1e5_m_per_s": 4.35, "resistivity_times_mean_free_path_1e-16_ohm_m2": 9.23, "lowest_plasma_frequency_eV": 3.39, "highest_plasma_frequency_eV": 5.62, "resistivity_times_mean_free_path_along_best_axis_1e-16_ohm_m2": 7.31, "resistivity_times_mean_free_path_along_worst_axis_1e-16_ohm_m2": 19.4}, "structure": {"cell": {"a": 3.375, "c": 21.953}, "sites": [["Nb", "2a", 0, 0, 0], ["Nb", "4e", 0, 0, 0.1443], ["Nb", "4e", 0, 0, 0.4254], ["Au", "4e", 0, 0, 0.2859]], "relaxed_in": "r²SCAN", "starting_structure": "a calculated one from the Alexandria database"}, "ground_state": {"method": "r²SCAN", "program": "dft", "energy_above_hull_meV_per_atom": 32, "magnetic_order": "none"}, "notes_on_the_results": {"notes": ["The plasma frequency is 5.62 eV in the ab plane and 3.39 along c, with a root mean square of 4.99.", "The resistivity times λ is 7.31 × 10⁻¹⁶ Ω m² in the ab plane and 19.4 along c, with a harmonic mean of 9.23."]}, "run_times": {"this_property": ["r²SCAN single point with band energies, 2 runs (7 atoms, 400 k-points): 8 s (bands at 72 k-points) and 15 s (bands at 157 k-points) on 4 vCPUs (AMD EPYC).", "r²SCAN single point with band energies, 5 runs (7 atoms, 400 k-points): from 7 s (bands at 320 k-points) to 15 s (bands at 1,003 k-points) on 16 vCPUs (AMD EPYC), summing to 46 s.", "BoltzTraP2, band interpolation and Boltzmann transport, 4 runs (7 atoms, 7 bands): from 7 s (157 irreducible k-points) to 12 s (1,003 irreducible k-points) on 4 vCPUs (Intel Xeon), summing to 38 s.", "Together these used 16 vCPU-minutes."]}}